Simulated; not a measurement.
{"formula": "Na3Bi", "space_group": "Fm-3m", "property": "Seebeck coefficient against doping and temperature", "of": {"carriers": "holes"}, "method": {"name": "Boltzmann equation at a constant relaxation time, on HSE06's bands with spin–orbit coupling, as our own script fitted them to its levels and r²SCAN's", "program": "The DFT code and BoltzTraP2 26.3.1", "known_error": "In our tests on five undoped semimetals at 300 K, it had the wrong sign in two, and missed the measured coefficients by 8 to 79 μV/K, while it gave another, Fe₂VAl, a false gap of about 1 eV. In later tests with the DFT code on ScAs and WSi₂, whose bands overlap by over 1 eV, it had the right signs, and missed their small coefficients by up to 7 μV/K. In our tests on 16 doped crystals with gaps under 1 eV in r²SCAN, it missed 66 measured coefficients by 20 μV/K in the median, and nine in ten by under 70."}, "notes": ["BoltzTraP2 interpolated the bands from 74 k-points that symmetry leaves distinct, and misses further points near the edges by about 1 meV.", "The undoped values hang on the gap, and the coefficient above all on the assumption that electrons and holes have the same relaxation time.", "Each mass is that of one parabolic band with as many holes and the same conductivity or Seebeck coefficient. Those are of the holes alone, and count the undoped crystal's own among them.", "While one sign of carrier conducts, the coefficient depends on how the relaxation time changes with energy, and not on its length. The second set of values has scattering in proportion to the density of states, which in doped crystals missed measurements by more, nearly always falling short, and sometimes had the wrong sign.", "Doping only moves the Fermi level in the static crystal's bands, which is crude at 10²¹ per cm³. Phonon drag and polarons are left out, and whether the crystal can be so doped or so heated isn't calculated.", "The remaining notes are on the crystal's structure and ground state.", "Without spin–orbit coupling, the gap in r²SCAN+rVV10 of a compound of Pb, Bi or Po can be far wider than the real one, as it is in PbTe and Bi₂Te₃.", "With spin–orbit coupling a gap in r²SCAN+rVV10 is usually too narrow, so it needn't be nearer the real one than the gap without."], "caution": "Some of these results are doubtful; see the notes after them.", "structure": {"cell": {"a": 7.564}, "sites": [["Na", "4a", 0, 0, 0], ["Na", "8c", 0.25, 0.25, 0.25], ["Bi", "4b", 0.5, 0.5, 0.5]], "relaxed_in": "r²SCAN+rVV10", "starting_structure": "a calculated one from the Materials Cloud three-dimensional crystals database, as copied in the data set Massive Atomic Diversity"}, "values": {"net_doping_per_cm3": [1e+18, 1e+19, 1e+20, 1e+21], "seebeck_coefficient_microvolt_per_K": {"300 K": [-48, 123, 127, 43], "600 K": [-60, 7, 183, 83], "900 K": [-83, -49, 170, 114]}, "seebeck_coefficient_with_scattering_by_density_of_states_microvolt_per_K": {"300 K": [-79, -129, -20, 15], "600 K": [-61, -83, -134, 31], "900 K": [-46, -58, -116, 21]}, "conductivity_over_relaxation_time_1e18_per_ohm_m_s": {"300 K": [0.62, 0.62, 3.7, 32], "600 K": [1.8, 1.6, 3.8, 32], "900 K": [3.5, 3.3, 4.3, 32]}, "undoped_seebeck_coefficient_microvolt_per_K": {"300 K": -65, "600 K": -67, "900 K": -86}, "undoped_seebeck_coefficient_with_scattering_by_density_of_states_microvolt_per_K": {"300 K": -70, "600 K": -59, "900 K": -45}, "undoped_conductivity_over_relaxation_time_1e18_per_ohm_m_s": {"300 K": 0.69, "600 K": 1.9, "900 K": 3.6}, "undoped_carriers_of_each_sign_per_cm3": {"300 K": 1.8e+18, "600 K": 6.3e+18, "900 K": 1.6e+19}, "fermi_level_below_the_valence_band_top_eV": {"300 K": [-0.06, -0.02, 0.07, 0.3], "600 K": [-0.12, -0.09, 0.03, 0.29], "900 K": [-0.17, -0.15, -0.02, 0.27]}, "conductivity_mass_in_electron_masses": {"300 K": [0.74, 0.74, 0.76, 0.87], "600 K": [0.78, 0.78, 0.79, 0.87], "900 K": [0.81, 0.81, 0.82, 0.88]}, "seebeck_mass_in_electron_masses": {"300 K": [1.0, 1.0, 1.1, 1.4], "600 K": [1.1, 1.1, 1.1, 1.5], "900 K": [1.2, 1.2, 1.2, 1.4]}, "highest_power_factor_over_relaxation_time_1e10_W_per_m_K2_s": {"300 K": 6.0, "600 K": 22, "900 K": 42}, "doping_at_that_power_factor_per_cm3": {"300 K": 1e+20, "600 K": 1e+21, "900 K": 1e+21}, "seebeck_coefficient_at_that_power_factor_microvolt_per_K": {"300 K": 112, "600 K": 83, "900 K": 114}, "with_a_coefficient_of_at_least_100_microvolt_per_K": {"highest_power_factor_over_relaxation_time_1e10_W_per_m_K2_s": {"600 K": 21}, "doping_at_that_power_factor_per_cm3": {"600 K": 6e+20}, "seebeck_coefficient_at_that_power_factor_microvolt_per_K": {"600 K": 101}}, "gap_of_these_bands_eV": 0.0}, "ground_state": {"method": "r²SCAN+rVV10", "program": "dft", "energy_above_hull_meV_per_atom": 10, "magnetic_order": "none"}, "notes_on_the_results": {"notes": ["The bands are r²SCAN's, corrected by a fit to HSE06's own levels at 56 k-points. Near the edges the fit misses a point that is left out of it by about 3 meV, on average.", "The bands have next to no gap or overlap, against next to no gap or overlap in r²SCAN with spin–orbit coupling. A narrow gap or an overlap can change much with the method, and these results with it.", "Within 0.3 eV of their top, the valence bands have maxima at Γ (one valley).", "The undoped crystal's own electrons and holes change the coefficient by 10 μV/K or more up to 10¹⁹ per cm³ at 300 K, up to 10²⁰ at 600 K and up to 10²⁰ at 900 K, and the second set's often at heavier doping and lower temperature too. Those values, of which some even have their sign reversed, hang on the gap, and on giving electrons and holes the same relaxation time.", "The highest power factor is sought among the dopings of 10¹⁷ to 10²¹ per cm³ that give the coefficient the carriers' own sign, and leave the Fermi level within 0.5 eV of the gap. At 600 and 900 K it is still rising at one of those limits. At 600 K its coefficient is under 100 μV/K in size, so the carriers' own conduction of heat would leave a poor thermoelectric.", "The remaining notes are on the crystal's structure and ground state.", "The crystal lies 10 meV per atom above another structure of this formula, a measured one (COD 1010291) in space group P6_3/mmc."]}, "run_times": {"this_property": ["r²SCAN single point, 2 runs (4 atoms): 4 s (5×5×5 k-mesh) and 5 s (7×7×7 k-mesh) on 4 vCPUs (AMD EPYC).", "r²SCAN single point with band energies, 3 runs (4 atoms, 6×6×6 k-mesh): from 5 s (bands at 2 k-points) to 7 s (bands at 45 k-points) on 4 vCPUs (AMD EPYC), summing to 18 s.", "r²SCAN+SOC single point with band energies, 5 runs (4 atoms, 6×6×6 k-mesh): from 11 s (bands at 8 k-points) to 24 s (bands at 58 k-points) on 4 vCPUs (Intel Xeon), summing to 75 s.", "Gaussian-process model of a hybrid's correction to the bands, 3 runs: 1 s each on 4 vCPUs (AMD EPYC), summing to 3 s.", "HSE06+SOC single point with band energies, 2 runs (4 atoms, 4×4×4 k-mesh, light settings): 37 s (bands at 20 k-points) and 42 s (bands at 28 k-points) on 16 vCPUs (Intel Xeon).", "BoltzTraP2, band interpolation and Boltzmann transport (4 atoms, 3 bands, 74 irreducible k-points): 8 s on 4 vCPUs (AMD EPYC).", "BoltzTraP2, band interpolation and search for valleys (4 atoms, 3 bands, 74 irreducible k-points): 8 s on 4 vCPUs (AMD EPYC).", "Together these used 29 vCPU-minutes."]}}